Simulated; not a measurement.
{"formula": "GaAl3N4", "space_group": "Cm", "property": "point defect", "of": {"defect": "N vacancy", "site": ["N", "2a", 0.4357, 0, 0.7633]}, "method": {"name": "HSE06 supercell at one k-point, with the atoms held where r²SCAN left them after a search in PBEsol, and corrected for its size", "program": "VASP 6.6.1, with our DFT code for the band gap and the permittivities, and pydefect 0.10.1 for the correction", "known_error": "Seven anion vacancies' levels were 0.5 eV from measured ones on average."}, "notes": ["VASP then ran HSE06 on six of the defect's structures and on the perfect cell, with the atoms held. Those are the states that were stable in r²SCAN or might become so, and the hybrid hasn't tested any other charge. The valence-band top is the perfect cell's highest level, moved by r²SCAN's step from its k-point to the true top, and the gap of 4.9 eV is HSE06's by our DFT code.", "The remaining notes are on the crystal's structure and ground state.", "The gap in r²SCAN is typically 20 to 30% too narrow, by our tests."], "caution": "Some of these results are doubtful; see the notes after them.", "values": {"host_band_gap_eV": 4.89, "stable_charges": [3, 2, 1, 0, -1], "transition_levels": [{"charges": "+3/+2", "above_valence_band_eV": 0.65, "below_conduction_band_eV": 4.24}, {"charges": "+2/+1", "above_valence_band_eV": 0.65, "below_conduction_band_eV": 4.24}, {"charges": "+1/0", "above_valence_band_eV": 3.91, "below_conduction_band_eV": 0.98}, {"charges": "0/-1", "above_valence_band_eV": 4.21, "below_conduction_band_eV": 0.68}]}, "structure": {"cell": {"a": 11.437, "b": 3.125, "c": 5.41, "beta": 118.23}, "sites": [["Ga", "2a", 0, 0, 0], ["Al", "2a", 0.2479, 0, 0.5825], ["Al", "2a", 0.4992, 0, 0.4999], ["Al", "2a", 0.7503, 0, 0.0836], ["N", "2a", 0.1937, 0, 0.1936], ["N", "2a", 0.4357, 0, 0.7633], ["N", "2a", 0.6886, 0, 0.6899], ["N", "2a", 0.9389, 0, 0.2791]], "relaxed_in": "r²SCAN", "starting_structure": "an ordered model of a disordered alloy, made by putting other elements into a structure from the Materials Project or the Crystallography Open Database and relaxing it with the learned potential PET-OMat"}, "ground_state": {"method": "r²SCAN", "program": "our DFT code", "energy_above_hull_meV_per_atom": 5, "magnetic_order": "none"}, "notes_on_the_results": {"notes": ["Charges from +3 to −3 were calculated, in a supercell of 64 atoms whose images lie 9.7 Å apart. There, at one mean-value k-point, away from Γ, VASP relaxed 21 defect structures with PBEsol, and then, with r²SCAN, the best at each charge that the defect held. A relaxation stops, often at its first step in the second functional, once it is predicted to gain under 4 meV more in the first or 8 meV in the second, and that gain is counted. One that runs out of steps may have up to 50 meV left. The size correction (after Kumagai and Oba) uses a static permittivity of 8.1 to 9.4 by axis. Of three sites it is on the one that is lowest at a charge of +3, by 0.50 and 0.76 eV in PBEsol. Its other charges were started only there, and on another site its levels may differ. Of the four sites that N has, only three were calculated.", "As the Fermi level rises through the gap, the defect's charge goes from +3 to +2, then +1, then 0, then −1. (+3/+2) lies 0.65 eV above the valence-band top and 4.24 eV below the conduction-band bottom. (+2/+1) lies 0.65 eV above the valence-band top and 4.24 eV below the conduction-band bottom. (+1/0) lies 3.91 eV above the valence-band top and 0.98 eV below the conduction-band bottom. (0/−1) lies 4.21 eV above the valence-band top and 0.68 eV below the conduction-band bottom.", "Counting from the valence-band top, the study from r²SCAN's energies, in the same gap, has (+3/+2) at 0.64 eV; (+2/+1) at 0.72 eV; (+1/0) at 3.86 eV; (0/−1) at 4.29 eV.", "At a charge of +3, its 2 nearest Al (at first 1.89 Å away) move by 0.4 to 0.6 Å outwards, and its 2 nearest Ga (at first 1.93 Å away) move about 0.35 Å outwards. At a charge of +2, with one unpaired electron and 50% of the atoms' spin on two Ga and two N, its 2 nearest Al (at first 1.89 Å away) move by 0.2 to 0.5 Å outwards, and its 2 nearest Ga (at first 1.93 Å away) move about 0.1 Å outwards. At a charge of +1, its 2 nearest Al (at first 1.89 Å away) move about 0.15 Å outwards, and its 2 nearest Ga (at first 1.93 Å away) move about 0.05 Å inwards. At a charge of 0, with one unpaired electron and 45% of the atoms' spin on two Ga, its 2 nearest Al (at first 1.89 Å away) move about 0.05 Å outwards, and its 2 nearest Ga (at first 1.93 Å away) move about 0.1 Å inwards. At a charge of −1, its 2 nearest Al (at first 1.89 Å away) move about 0.05 Å inwards, and its 2 nearest Ga (at first 1.93 Å away) move about 0.15 Å inwards.", "The charge +2 is stable by only 0.01 eV, which is within this method's error, so it may not be stable at all. HSE06 often makes so wide a gap too narrow, by a few tenths of an eV or, in the widest, by over 2 eV, so levels may lie further from one edge or both than is given, and one just inside the true gap may be missed.", "Another form of this crystal is 3 meV per atom lower, so this one may be unstable to a distortion that this supercell can't hold."]}, "run_times": {"this_property": ["Our DFT code, r²SCAN single point (8 atoms, 120 k-points): 4 s on 4 vCPUs (Intel Xeon 6975P-C).", "Our DFT code, HSE06 single point (8 atoms, 72 k-points): 10 s on 16 vCPUs (AMD EPYC).", "Our DFT code, r²SCAN single point with band energies (8 atoms, 243 k-points, bands at 4 k-points): 7 s on 4 vCPUs (AMD EPYC 9R45).", "Our DFT code, r²SCAN DFPT Γ-point phonons, permittivity and Born charges with their ground state (8 atoms, 120 k-points, further k-points of its own for the field's response): 43 s on 4 vCPUs (Intel Xeon Platinum 8488C).", "pydefect, finite-size charge corrections, 29 runs: 2 to 3 s each on 4 vCPUs, summing to 70 s.", "Its runs, timed or not, include those on the perfect crystal, and the semilocal search for the defect's structures."]}}